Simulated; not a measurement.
{"formula": "HoMn2Ge2", "space_group": "I4/mmm", "property": "surface energy and work function", "of": {"face": "(0 0 1)", "terminations": ["Ho, with Ge at 1.26 Å and 2 Mn at 2.75 Å beneath it as cut", "Ge, with 2 Mn at 1.49 Å beneath it as cut"]}, "method": {"name": "r²SCAN on a slab", "program": "our DFT code", "known_error": "In our r²SCAN tests on four faces of Fe and Ni, work functions were 0.25 to 1.0 eV too low, and Fe's mean surface energy matched measurement; other magnets' are untested."}, "notes": ["The slab was started in the crystal's magnetic order, and no other was tried at the face.", "The surface stress is rough: in our test on one face of a metal, it went from 0.8 to 1.9 N/m with the mesh and the thickness.", "The moments are sizes, for each element's outermost atoms, however deep those lie. Each is within a sphere whose radius is about 0.4 of its atom's shortest bond, so a change in that bond at the face changes the value by that alone.", "The cut breaks 24.3 Ho–Ge (3.13 Å), 24.3 Ho–Mn (3.41 Å) and 6.1 Ge–Ge (2.51 Å) bonds per nm², for the two new faces together.", "The slab's two sides differ, so its energy and stress are their means, and any pair of numbers is in the order of the terminations.", "The slab is bare and stoichiometric. A learned potential (PET-OMat) chose its cut and starting positions, from which r²SCAN relaxed it, with its middle held. A reconstruction may have been missed, and no other thickness was tried.", "The remaining notes are on the crystal's structure and ground state.", "Ho is calculated as trivalent, with its 4f electrons held in the core, so their moment and levels are left out. Its PAW file is pslibrary's, regenerated with an added f projector that was set by agreement with VASP.", "r²SCAN can give a metal moments that are too large, or that the real one lacks, and can choose the wrong order.", "r²SCAN's large moments on Mn made several metals' volumes over 5% too large in our tests."], "caution": "The crystal's structure or ground state is in some doubt; see the notes after the results.", "structure": {"cell": {"a": 4.055, "c": 10.857}, "sites": [["Ho", "2a", 0, 0, 0], ["Mn", "4d", 0, 0.5, 0.25], ["Ge", "4e", 0, 0, 0.3849]], "relaxed_in": "r²SCAN", "starting_structure": "a calculated one from the Materials Project", "slab": {"atoms": 20, "thickness_A": 21.7, "surface_cell": {"a": 4.06, "b": 4.06, "gamma": 90.0}}}, "values": {"mean_surface_energy_J_per_m2": 1.49, "work_function_eV": [2.67, 4.9], "mean_tensile_surface_stress_averaged_over_directions_N_per_m": -0.2, "outer_atoms_move_out_from_slab_middle_A": [{"Ho": -0.41}, {"Ge": -0.17}], "moment_within_spheres_of_topmost_atoms_μB": [{"Mn": 3.5}, {"Mn": 3.33}], "their_moment_within_spheres_in_the_crystal_μB": [{"Mn": 3.49}, {"Mn": 3.49}]}, "ground_state": {"method": "r²SCAN", "program": "our DFT code", "energy_above_hull_meV_per_atom": 0, "magnetic_order_without_4f_moments": "antiferromagnetic"}, "notes_on_the_results": {"notes": ["Another cut of this face gives 1.23 J/m².", "The remaining notes are on the crystal's structure and ground state.", "In its magnetic order, a distortion shifts atoms by up to 0.03 Å, which is averaged out in the structure that is given."]}, "run_times": {"this_property": ["The learned potential PET-OMat, first guess at the structure, which DFT may not use (20 atoms): 11 s on 4 vCPUs (Intel Xeon).", "The learned potential PET-OMat, screening and relaxations of candidate slabs, 4 runs: from 31 s (at most 96 atoms, 1 face) to 2.4 min (at most 96 atoms, 6 faces) on 16 vCPUs, summing to 4.2 min.", "Our DFT code, r²SCAN relaxation in a fixed cell, 4 runs (spin-polarised, cell with vacuum, 5 steps): from 64 s (20 atoms, 81 k-points) to 7.5 min (80 atoms, 18 k-points) on 16 vCPUs (AMD EPYC), summing to 14 min.", "Our DFT code, r²SCAN single point, 8 runs (spin-polarised): from 45 s (20 atoms, 588 k-points) to 4.4 min (80 atoms, 28 k-points, cell with vacuum) on 16 vCPUs (AMD EPYC), summing to 18 min.", "Together these used 9.8 vCPU-hours.", "These runs were for 4 cuts of its faces together."]}}